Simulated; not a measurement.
{"formula": "C14H28N4O18S2V2", "space_group": "P-1", "property": "refractive index and optical absorption", "method": {"name": "r²SCAN+rVV10 by independent particles, moved to HSE06's gap, without excitons, local fields, phonons or spin–orbit coupling", "program": "dft", "known_error": "We have no test on magnets, and in our tests on 54 other crystals with direct gaps over 1.2 eV, it missed the refractive index measured below the gap by 3% on average."}, "notes": ["The onsets share the error of HSE06's gap. In our tests on seven magnetic oxides of Ti or V, HSE06's gap was 0.9 to 2.2 eV wider than the measured one.", "Coordinates of k are in the reciprocal axes of the conventional cell.", "The remaining notes are on the crystal's structure and ground state.", "Without a U, the gap in r²SCAN+rVV10 of a compound with moments on an open d shell can be several times too narrow.", "r²SCAN+rVV10 can choose the wrong magnetic order, or give one to a crystal that really has none."], "caution": "Some of these results are doubtful; see the notes after them.", "values": {"refractive_index_at_long_wavelengths": 1.64, "electronic_permittivity": 2.68, "refractive_index_at_589_nm": 1.65, "refractive_index_at_589_nm_by_polarisation": {"at 40° from c": 1.6, "at 12° from b": 1.66, "at 33° from a": 1.69}, "birefringence_at_long_wavelengths": 0.086, "birefringence_at_589_nm": 0.092, "abbe_number": 53, "onset_of_direct_absorption_at_1_per_μm_eV": 4.01, "onset_above_band_gap_eV": 0.01, "onset_of_direct_absorption_at_10_per_μm_eV": 6.05, "direct_absorption_at_589_nm_per_μm": 0, "efficiency_of_an_ideal_solar_cell_0.5_μm_thick_by_direct_absorption_percent": 0.0}, "structure": {"cell": {"a": 6.119, "b": 8.553, "c": 12.003, "alpha": 76.92, "beta": 75.5, "gamma": 82.09}, "sites": [["N", "2i", 0.0301, 0.116, 0.0658], ["N", "2i", 0.0684, 0.45, 0.2986], ["H", "2i", 0.0655, 0.4906, 0.3732], ["H", "2i", 0.0971, 0.546, 0.7102], ["H", "2i", 0.0786, 0.9063, 0.7516], ["H", "2i", 0.0646, 0.8728, 0.1481], ["H", "2i", 0.0944, 0.2045, 0.3781], ["H", "2i", 0.1245, 0.7107, 0.8358], ["H", "2i", 0.1161, 0.2017, -0.0044], ["H", "2i", 0.1599, 0.5274, 0.2284], ["H", "2i", 0.2923, 0.3199, 0.1149], ["H", "2i", 0.2816, 0.7753, 0.9699], ["H", "2i", 0.2867, 0.9767, 0.8846], ["H", "2i", 0.3229, 0.9607, 0.0912], ["H", "2i", 0.3393, 0.1219, 0.1945], ["H", "2i", 0.3547, 0.2955, 0.318], ["V", "2i", 0.3625, 0.8089, 0.3873], ["C", "2i", 0.0031, 0.8161, 0.8257], ["C", "2i", 0.159, 0.9542, 0.0732], ["C", "2i", 0.1893, 0.2854, 0.3035], ["C", "2i", 0.1926, 0.8953, 0.9599], ["C", "2i", 0.2181, 0.228, 0.1894], ["C", "2i", 0.3849, 0.4757, 0.5005], ["C", "2i", 0.4263, 0.9599, 0.558], ["O", "2i", 0.1298, 0.8888, 0.3556], ["O", "2i", 0.1858, 0.3624, 0.9054], ["O", "2i", 0.2515, 0.5871, 0.4569], ["O", "2i", 0.3053, 0.856, 0.5535], ["O", "2i", 0.3423, 0.3344, 0.5441], ["O", "2i", 0.3796, 0.5252, 0.7265], ["O", "2i", 0.4107, 0.6098, 0.1259], ["O", "2i", 0.4408, 0.0046, 0.6486], ["O", "2i", 0.455, 0.2322, 0.7651], ["S", "2i", 0.4038, 0.3823, 0.8191]], "relaxed_in": "r²SCAN+rVV10", "starting_structure": "a measured one from the Crystallography Open Database"}, "ground_state": {"method": "r²SCAN+rVV10", "program": "dft", "energy_above_hull_meV_per_atom": 130, "magnetic_order": "antiferromagnetic"}, "notes_on_the_results": {"notes": ["Every transition is moved up by 2.03 eV, which makes the least direct gap 4.01 eV, as in HSE06. That is also its band gap, to within 0.02 eV.", "The transition across r²SCAN+rVV10's least direct gap, at the zone-boundary point k = (0, 0, 0.5), is weak: its Kane energy 2|p|²/m is 0.01 eV, as a mean over polarisations. No transition at that point up to 3.0 eV higher has a mean Kane energy of 1 eV.", "Some polarisation reaches 1 per μm at 4.01 eV, but from 4.09 to 4.39 eV none does, and only at 6.09 eV do they all. The first polarisation lies at 27° from b and the last at 44° from b, 70° apart. In between, the strongest absorption falls back to 0.00 per μm, at 4.20 eV.", "Up to 11 eV, the mean ε₂, smoothed, has 5 peaks, of which the lowest in energy and the most prominent are 0.23 at 4.5 eV, 1.1 at 6.9 eV, 1.7 at 8.1 eV and 1.9 at 10.2 eV.", "The shift exceeds the gap that it corrects, so the strength of the absorption near the edge is uncertain. Where that absorption is strong, the index is uncertain too, even at long wavelengths. In a magnet one shift for all transitions is crude, and those within an ion's own shell, which colour many such crystals, are missing. Local fields would lower the index and the absorption most for light polarised perpendicular to its chains.", "A weaker band lies below the main absorption, and the onset at 1 per μm may be either's."]}, "run_times": {"this_property": ["HSE06 single point with band energies (68 atoms, 18 k-points, bands at 7 k-points, spin-polarised): 2.6 min on 32 vCPUs (AMD EPYC).", "r²SCAN+rVV10 single point with independent-particle optics, 2 runs (68 atoms, 72 k-points, spin-polarised): 4.5 min (1 k-point for the optics, 96 empty bands) and 2.2 h (162 empty bands) on 16 vCPUs (AMD EPYC).", "Together these used 38 vCPU-hours."]}}